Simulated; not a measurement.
{"formula": "NiRh5Zn2B2", "space_group": "P4/mbm", "property": "magnetic ground state among collinear orders", "method": {"name": "r²SCAN", "program": "dft", "known_error": "On metals of V to Ni other than oxides and halides in our tests, it told rightly whether a magnet has a net moment or is an antiferromagnet in 82 of 96, made strong magnets' net moments 14% too large on average, and gave moments to 13 of 22 that have no magnetic order. Its competing phases and elements may have used any of our builds. Put on one zero, their energies agreed within 0.13 meV per atom in nine of ten, but about one magnetic run in fifty ended in another state."}, "notes": ["The moments are spins alone, and a site's is that within a sphere whose radius is about 0.4 of its atom's shortest bond.", "A label such as Rh1 counts that element's sites, in the structure's order.", "Moments that are too large can reverse the polarisation's sign, as they do in iron.", "In our tests r²SCAN made most magnetic metals' net moments too large, a few by over half. A weak moment can be several times too large, and even a large one may not be real."], "caution": "Some of these results are doubtful; see the notes after them.", "values": {"magnetic_order": "ferromagnetic", "kind_of_order_is_decided_in_this_method": true, "net_moment_μB_per_formula_unit": 1.47, "magnetisation_T": 0.14, "site_moments_μB": {"Ni": 1.0, "Rh1": 0.03, "Rh2": 0.14}, "spin_polarisation_at_fermi_level_percent": -9, "list_of_orders": [{"order": "parallel spins", "energy_meV_per_magnetic_atom": 0}, {"order": "spins opposed in none of the Ni–Ni pairs at 2.84 Å and half at 6.53 Å", "energy_meV_per_magnetic_atom": 12.5}, {"order": "spins opposed in none of the Ni–Ni pairs at 2.84 Å and all at 6.53 Å", "energy_meV_per_magnetic_atom": 27}, {"order": "spins opposed in all of the Ni–Ni pairs at 2.84 Å and none at 6.53 Å", "energy_meV_per_magnetic_atom": 63}]}, "structure": {"cell": {"a": 9.233, "c": 2.838}, "sites": [["Ni", "2a", 0, 0, 0], ["Rh", "2c", 0, 0.5, 0.5], ["Rh", "8j", 0.0729, 0.2125, 0.5], ["Zn", "4g", 0.1769, 0.6769, 0], ["B", "4g", 0.3719, 0.8719, 0]], "relaxed_in": "r²SCAN", "starting_structure": "a calculated one from the Alexandria database"}, "ground_state": {"method": "r²SCAN", "program": "dft", "energy_above_hull_meV_per_atom": 62}, "notes_on_the_results": {"notes": ["By their coarse meshes of k-points, the list's energies can be several meV off.", "The polarisation is averaged over about 0.1 eV, and is negative since it favours the minority spin.", "This is the lowest state found from eight collinear starts. The list's distances and energies, per Ni, are from rougher runs with fewer k-points, on the structure relaxed from parallel spins. With the two compared states relaxed and with the full k-points, the best other state lies 9.4 meV per Ni higher. The list leaves out further states, from +65 up."]}}